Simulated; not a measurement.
{"formula": "K3NaW2O8", "space_group": "C2/c", "property": "band gap under pressure", "method": {"name": "r²SCAN, from cells of slightly less and more volume with the shape and atoms relaxed, at 0 K", "program": "dft", "known_error": "In our tests of r²SCAN on nine mostly stiff crystals without moments, the gap's dE/d ln V was on average 1.0 eV from the measured one and its dE/dP 7 meV per GPa, though a soft crystal's error per GPa can be many times that."}, "notes": ["The slopes leave out spin–orbit coupling, which can change them.", "The remaining notes are on the crystal's structure and ground state.", "In a wide-gap oxide of Ti, V, Nb, Ta, Mo or W, the gap in r²SCAN is typically 0 to 15% below the measured edge of absorption, by our tests."], "caution": "Some of these results are doubtful; see the notes after them.", "structure": {"cell": {"a": 10.406, "b": 6.04, "c": 15.212, "beta": 90.62}, "sites": [["K", "4e", 0, 0.066, 0.25], ["K", "8f", 0.173, 0.4726, 0.9155], ["Na", "4a", 0, 0, 0], ["W", "8f", 0.1613, 0.4751, 0.6391], ["O", "8f", 0.0721, 0.2257, 0.6243], ["O", "8f", 0.0795, 0.3111, 0.0801], ["O", "8f", 0.1759, 0.4401, 0.2505], ["O", "8f", 0.1858, 0.0529, 0.4116]], "relaxed_in": "r²SCAN", "starting_structure": "a measured one from the Crystallography Open Database"}, "values": {"gap_slope_with_pressure_meV_per_GPa": null, "gap_slope_with_log_volume_eV": null, "least_direct_gap_slope_with_log_volume_eV": null, "hydrostatic_bulk_modulus_GPa": 29.0}, "ground_state": {"method": "r²SCAN", "program": "dft", "energy_above_hull_meV_per_atom": 4, "band_gap_eV": 5.6, "band_gap_with_spin_orbit_eV": 5.59, "magnetic_order": "none"}, "notes_on_the_results": {"notes": ["With 2% less and more volume (steps of 0.02 in ln V), and the shape and atoms relaxed, the pressure changes by +0.61 and −0.55 GPa, which is a bulk modulus of 29.0 GPa. Each 1% of volume changes a by 0.48%, b by 0.24% and c by 0.28%, and the angles too.", "The r²SCAN gap changes by +11 meV when squeezed and by −50 meV when stretched. Those make no single slope. The squeezed side alone gives a dE/d ln V of −0.57 eV and the stretched side −2.51, and neither counts as a result.", "The least direct gap changes by +31 meV when squeezed and by −55 meV when stretched. Those make no single slope. The squeezed side alone gives a dE/d ln V of −1.56 eV and the stretched side −2.74, and neither counts as a result."]}, "run_times": {"this_property": ["r²SCAN relaxation in a fixed cell, 9 runs (28 atoms, 72 k-points): from 23 s (3 steps) to 32 s (5 steps) on 16 vCPUs, summing to 4.2 min.", "r²SCAN single point with band energies, 3 runs (28 atoms, 24 k-points): from 13 s (bands at 39 k-points) to 24 s (bands at 40 k-points) on 16 vCPUs (AMD EPYC), summing to 52 s.", "Together these used 82 vCPU-minutes."]}}